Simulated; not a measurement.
{"material": "amorphous SiO₂/largely crystalline HfO₂ with an oxide layer of 75% Ac and 25% Lu", "family": "dipole layers between amorphous silica and largely crystalline hafnia", "design": {"dopant": "Ac", "codopant": "Lu", "share": 25}, "added_cations_1e14_per_cm2": {"Ac": 5.44, "Lu": 1.81}, "method": "Learned potentials made this structure. NEP89 quenched the two films, and PET-MAD relaxed them, and then, with every mass set to 25 u, melted the middle of the stack at 5000 K, held it at 3200 K for 4.5 ps, cooled it to 1400 K in 9 ps and then to 100 K, and relaxed it. r²SCAN at 500 eV (PAW, Γ point, dipole correction) then relaxed it for up to 12 steps, towards 0.12 eV/Å. Atoms tagged 0 stayed where the potentials put them, and those tagged 2 moved as one body. The undoped stacks' and crystalline oxides' values were calculated beforehand in the DFT code, with the same PAW files. A threshold shift is the vacuum step of a blank, which is the same stack with a layer of HfO₂, less this stack's.", "check_against_measurements": "This method missed its check: for six elements, differences between mean shifts were 0.32 V off, where 0.25 was allowed and predicting no change gives 0.44. That supports a large change's direction, and not its size. The other quantities are unchecked. No measured shift was compared for Ac. No measured shift was compared for Lu.", "limits": "There is no silicon channel, gate metal or fixed charge, and the layer was put at the interface by hand. The potentials have no explicit long-range electrostatics. PET-MAD's energies favour large dipoles more than r²SCAN's do, so it probably exaggerates differences between layers. The slab's free faces can set its gap. The melt's height is fixed by an assumed volume for each oxide, which the added thickness mostly repeats.", "note": "This is one small glass. Its step scatters from glass to glass by 0.6 to 1.2 V, depending on the layer, so only the mean of many is a prediction. A state's shares are as the DFT code divides it among the atoms, and another division would give other shares.", "zero_of_the_shifts": "The blank only adds HfO₂ to HfO₂, which should shift nothing, yet its vacuum step lies 0.26 ± 0.05 V from that of the stack with no layer, for an unknown cause. So the zero of these shifts is unsure by about that much, and those from the blank were mostly more negative than the measured ones.", "threshold_shift_of_all_cells_V": {"mean": -0.499, "standard_error": 0.071, "cells": 128, "mean_from_the_stack_with_no_layer": -0.234}, "r2SCAN": {"vacuum_step_hafnia_less_silica_eV": -0.81, "slab_gap_eV": 3.747, "highest_filled_state_shares": {"O": 0.93, "Si": 0.0, "Hf": 0.04, "Lu": 0.01, "Ac": 0.02}, "lowest_empty_state_shares": {"O": 0.4, "Si": 0.0, "Hf": 0.6, "Lu": 0.0, "Ac": 0.0}, "threshold_shift_V": -1.117, "largest_force_left_eV_per_angstrom": 0.742, "dopants": {"Ac": {"effective_coordination_number": 5.02, "oxygen_bond_angstrom": 2.503, "share_of_its_oxygens_on_Si": 0.55, "share_of_its_oxygens_on_Hf": 0.45}, "Lu": {"effective_coordination_number": 6.24, "oxygen_bond_angstrom": 2.275, "share_of_its_oxygens_on_Si": 0.15, "share_of_its_oxygens_on_Hf": 0.77}}, "Si_O_Si_bridges": 42, "oxygens_on_one_Si": 12, "O_O_bonds": 0}, "structure_from_the_learned_potentials": {"cell_angstrom": [10.5, 10.5, 30.0], "elements": "O O O O Si O O Si Si Si O O Si O O O O Si Si O O O O O Si Si O Si O O O O O Si Si Si O Si Si Si Si O O O O O O Si O O O O O O O O O O Si Si Si O O Si O O Si O O O Si O O O O O Hf O O Hf O O O O Hf O O O O O O O Hf O Hf O Hf O O Hf O O Hf Hf Hf Hf O Hf Hf O O Hf O O Hf O O O O O O Hf Hf O Hf O O O O O Hf Hf Hf O O Hf O Hf O O Hf O O O O O Lu Ac O Ac O O O Lu O Ac Ac Ac O Ac O O O O", "tags": "10110100000110001001000101100101011111111000110110010101111011101001000121111222212212211111221112221112111221121212212121112112121222221221122211111111111111111111", "positions_angstrom": [[1.272, 6.637, 10.972], [8.428, 9.501, 7.615], [1.226, 2.566, 9.836], [1.441, 1.188, 12.101], [6.46, 1.243, 6.139], [9.402, 5.91, 10.015], [7.334, 5.438, 5.856], [0.918, 10.482, 6.653], [5.293, 10.36, 8.384], [8.407, 6.592, 6.314], [3.147, 2.494, 6.222], [9.454, 7.44, 12.092], [4.991, 10.218, 11.633], [2.041, 4.934, 6.192], [6.105, 4.55, 8.105], [6.341, 0.931, 7.731], [5.113, 10.167, 10.006], [0.314, 2.493, 8.466], [7.405, 8.448, 8.311], [1.798, 9.986, 10.075], [0.814, 1.424, 7.375], [8.409, 8.034, 5.484], [5.873, 8.886, 7.922], [5.026, 5.196, 10.365], [0.693, 5.272, 7.06], [5.779, 8.989, 14.214], [7.32, 1.282, 10.3], [3.574, 0.929, 6.267], [9.287, 2.164, 8.859], [5.155, 2.652, 9.768], [3.861, 0.274, 7.743], [4.187, 4.321, 16.061], [2.281, 0.068, 5.755], [0.406, 9.59, 9.352], [1.944, 10.234, 11.642], [0.631, 7.459, 12.248], [5.46, 1.223, 12.047], [0.348, 6.604, 9.628], [8.929, 1.419, 10.25], [8.398, 6.966, 10.838], [4.519, 3.082, 17.047], [7.872, 6.982, 7.806], [10.147, 10.115, 5.704], [5.003, 0.852, 5.469], [4.702, 9.99, 14.884], [10.331, 8.127, 9.614], [0.218, 3.897, 7.724], [6.15, 2.206, 10.959], [0.422, 1.399, 16.809], [9.927, 5.966, 6.289], [1.153, 6.205, 8.287], [7.662, 8.153, 9.958], [7.592, 0.254, 5.478], [10.344, 9.548, 14.993], [3.555, 4.084, 8.232], [0.766, 3.796, 12.255], [3.45, 9.931, 12.096], [5.093, 5.231, 13.045], [1.674, 2.731, 11.431], [6.264, 4.364, 6.474], [5.937, 5.076, 11.722], [9.74, 10.499, 10.04], [7.278, 6.06, 11.608], [4.898, 4.13, 9.146], [8.807, 6.92, 16.076], [6.743, 2.852, 6.024], [3.355, 4.049, 6.607], [3.134, 3.22, 11.849], [0.94, 9.397, 7.857], [4.732, 4.597, 5.918], [8.635, 9.6, 6.006], [9.279, 1.982, 11.709], [4.426, 9.56, 22.716], [6.179, 7.923, 20.429], [8.05, 0.58, 16.782], [9.086, 6.076, 18.946], [9.116, 2.209, 16.727], [7.195, 0.814, 24.476], [1.897, 9.558, 22.51], [0.655, 2.56, 24.098], [7.194, 7.816, 24.487], [6.115, 4.136, 20.385], [7.194, 4.309, 24.482], [4.751, 4.314, 24.524], [1.941, 0.953, 17.886], [4.751, 7.808, 24.527], [4.43, 2.562, 22.711], [8.974, 7.808, 20.936], [9.687, 0.767, 20.891], [0.934, 4.49, 20.537], [0.937, 7.547, 19.976], [9.032, 2.158, 14.617], [5.9, 2.561, 24.104], [9.673, 9.56, 22.719], [2.384, 4.347, 19.164], [6.387, 6.016, 18.683], [4.971, 2.504, 20.481], [4.753, 0.813, 24.527], [7.146, 6.069, 22.526], [5.898, 9.56, 24.108], [1.1, 4.649, 17.748], [8.964, 4.273, 20.895], [10.295, 9.421, 20.36], [0.65, 6.061, 24.1], [10.33, 2.638, 20.456], [10.238, 6.071, 20.626], [1.352, 7.328, 16.954], [3.312, 7.811, 22.995], [5.894, 6.062, 24.108], [4.239, 9.207, 18.768], [3.565, 1.746, 16.797], [8.559, 7.812, 23.009], [0.339, 4.787, 14.925], [7.144, 9.562, 22.522], [4.926, 6.108, 20.332], [4.429, 6.063, 22.708], [10.007, 4.314, 24.529], [1.395, 9.961, 19.272], [1.948, 7.814, 24.474], [5.908, 0.847, 19.739], [9.675, 6.064, 22.714], [10.33, 5.653, 16.599], [4.91, 9.626, 20.551], [1.56, 2.331, 19.359], [3.315, 4.312, 22.992], [6.914, 8.377, 17.447], [3.654, 4.368, 20.902], [1.901, 2.563, 22.51], [5.332, 7.516, 14.706], [1.948, 4.308, 24.467], [2.408, 8.14, 18.628], [3.317, 0.811, 22.993], [8.563, 4.313, 23.007], [10.008, 0.812, 24.527], [9.677, 2.564, 22.715], [0.653, 9.558, 24.1], [3.722, 0.816, 20.955], [8.565, 0.812, 23.004], [1.948, 0.809, 24.464], [4.1, 3.246, 18.672], [7.688, 7.649, 19.167], [1.899, 6.067, 22.514], [10.006, 7.809, 24.531], [7.15, 2.567, 22.521], [9.17, 9.097, 18.732], [1.395, 6.872, 13.514], [7.783, 4.25, 19.041], [2.823, 4.666, 13.799], [7.32, 9.353, 14.671], [6.436, 6.106, 16.217], [6.091, 2.721, 17.112], [6.705, 3.569, 11.687], [3.68, 7.842, 20.892], [8.854, 9.049, 16.518], [3.46, 6.182, 18.898], [2.098, 8.793, 15.056], [9.035, 0.081, 13.436], [5.669, 0.098, 17.121], [0.952, 9.11, 12.343], [9.252, 4.028, 13.259], [9.188, 2.595, 18.825], [5.845, 9.172, 12.528], [8.633, 4.27, 16.791], [2.537, 9.681, 17.083]]}, "structure_after_r2SCAN": {"cell_angstrom": [10.5, 10.5, 30.0], "elements": "O O O O Si O O Si Si Si O O Si O O O O Si Si O O O O O Si Si O Si O O O O O Si Si Si O Si Si Si Si O O O O O O Si O O O O O O O O O O Si Si Si O O Si O O Si O O O Si O O O O O Hf O O Hf O O O O Hf O O O O O O O Hf O Hf O Hf O O Hf O O Hf Hf Hf Hf O Hf Hf O O Hf O O Hf O O O O O O Hf Hf O Hf O O O O O Hf Hf Hf O O Hf O Hf O O Hf O O O O O Lu Ac O Ac O O O Lu O Ac Ac Ac O Ac O O O O", "tags": "10110100000110001001000101100101011111111000110110010101111011101001000121111222212212211111221112221112111221121212212121112112121222221221122211111111111111111111", "positions_angstrom": [[1.271, 6.685, 11.013], [8.428, 9.501, 7.615], [1.288, 2.557, 9.754], [1.401, 1.284, 12.03], [6.46, 1.243, 6.139], [9.421, 5.91, 9.982], [7.334, 5.438, 5.856], [0.918, 10.482, 6.653], [5.293, 10.36, 8.384], [8.407, 6.592, 6.314], [3.147, 2.494, 6.222], [9.446, 7.48, 12.055], [4.921, 10.227, 11.598], [2.041, 4.934, 6.192], [6.105, 4.55, 8.105], [6.341, 0.931, 7.731], [5.036, 10.186, 9.977], [0.314, 2.493, 8.466], [7.405, 8.448, 8.311], [1.807, 10.05, 10.02], [0.814, 1.424, 7.375], [8.409, 8.034, 5.484], [5.873, 8.886, 7.922], [5.035, 5.148, 10.413], [0.693, 5.272, 7.06], [5.566, 8.726, 14.018], [7.279, 1.187, 10.174], [3.574, 0.929, 6.267], [9.287, 2.164, 8.859], [5.137, 2.62, 9.697], [3.861, 0.274, 7.743], [3.488, 3.609, 15.802], [2.281, 0.068, 5.755], [0.415, 9.58, 9.347], [1.885, 10.334, 11.585], [0.609, 7.553, 12.272], [5.498, 1.202, 12.003], [0.379, 6.599, 9.652], [8.892, 1.347, 10.198], [8.43, 6.967, 10.811], [3.923, 2.414, 16.776], [7.872, 6.982, 7.806], [10.147, 10.115, 5.704], [5.003, 0.852, 5.469], [4.819, 9.961, 14.743], [10.35, 8.114, 9.581], [0.218, 3.897, 7.724], [6.156, 2.145, 10.855], [0.537, 1.029, 16.722], [9.927, 5.966, 6.289], [1.153, 6.205, 8.287], [7.676, 8.16, 9.943], [7.592, 0.254, 5.478], [10.132, 9.189, 14.718], [3.555, 4.084, 8.232], [0.704, 3.893, 12.032], [3.382, 10.041, 12.099], [5.464, 5.061, 13.17], [1.666, 2.795, 11.346], [6.264, 4.364, 6.474], [6.038, 5.002, 11.702], [9.707, 10.451, 9.959], [7.32, 6.034, 11.546], [4.898, 4.13, 9.146], [8.433, 6.432, 15.562], [6.743, 2.852, 6.024], [3.355, 4.049, 6.607], [3.121, 3.27, 11.77], [0.94, 9.397, 7.857], [4.732, 4.597, 5.918], [8.635, 9.6, 6.006], [9.188, 1.862, 11.666], [3.528, 9.108, 22.298], [5.394, 7.431, 19.897], [8.126, 0.235, 16.072], [8.474, 5.619, 18.472], [9.28, 1.891, 16.43], [6.297, 0.361, 24.058], [1.0, 9.106, 22.092], [-0.243, 2.108, 23.68], [6.297, 7.364, 24.069], [5.352, 3.708, 19.823], [6.297, 3.857, 24.064], [3.854, 3.862, 24.106], [1.831, 0.402, 18.044], [3.854, 7.356, 24.109], [3.533, 2.11, 22.293], [8.126, 7.332, 20.553], [8.828, 0.324, 20.56], [0.157, 4.07, 20.073], [0.145, 7.114, 19.818], [9.327, 1.991, 14.409], [5.002, 2.108, 23.687], [8.776, 9.107, 22.301], [1.63, 3.752, 18.781], [5.778, 5.572, 18.163], [4.312, 2.037, 20.214], [3.855, 0.36, 24.109], [6.248, 5.617, 22.109], [5.001, 9.108, 23.69], [0.353, 3.722, 17.296], [8.131, 3.821, 20.473], [9.564, 8.99, 20.098], [-0.248, 5.608, 23.683], [9.561, 2.153, 20.118], [9.44, 5.607, 20.266], [0.525, 6.781, 17.107], [2.414, 7.358, 22.578], [4.997, 5.609, 23.69], [3.54, 9.147, 18.382], [3.414, 0.874, 16.524], [7.661, 7.36, 22.591], [0.241, 4.724, 14.66], [6.247, 9.11, 22.105], [4.319, 5.529, 19.781], [3.531, 5.61, 22.29], [9.11, 3.862, 24.111], [0.782, 9.498, 19.272], [1.05, 7.361, 24.056], [5.357, 0.411, 19.617], [8.777, 5.612, 22.297], [9.918, 5.28, 16.383], [4.222, 9.162, 20.199], [0.846, 1.788, 19.26], [2.417, 3.859, 22.575], [6.522, 7.978, 16.997], [2.934, 3.826, 20.511], [1.004, 2.111, 22.092], [4.596, 7.436, 14.358], [1.051, 3.855, 24.049], [1.659, 7.701, 18.529], [2.419, 0.358, 22.575], [7.665, 3.86, 22.59], [9.11, 0.36, 24.109], [8.78, 2.112, 22.297], [-0.244, 9.106, 23.682], [2.962, 0.398, 20.502], [7.668, 0.36, 22.587], [1.05, 0.356, 24.046], [3.178, 2.37, 18.334], [7.042, 7.156, 18.736], [1.001, 5.615, 22.096], [9.108, 7.356, 24.113], [6.253, 2.114, 22.103], [8.552, 8.691, 18.418], [1.422, 7.047, 13.544], [7.098, 3.697, 18.384], [2.574, 4.711, 13.714], [7.124, 8.571, 14.458], [6.122, 5.898, 15.546], [5.514, 2.4, 17.14], [6.776, 3.503, 11.519], [2.853, 7.53, 20.424], [8.736, 8.504, 16.184], [2.759, 5.599, 18.554], [2.126, 9.12, 14.827], [8.691, -0.081, 13.463], [5.762, -0.117, 17.026], [0.908, 9.205, 12.253], [9.139, 3.892, 13.116], [8.557, 2.067, 18.424], [5.731, 9.075, 12.367], [8.179, 3.77, 16.346], [1.583, 9.106, 17.016]]}, "run_times": ["melt and quench of 2 cells with the learned potential PET-MAD, 64 runs (164 atoms): 3,224 to 7,169 s each on 4 vCPUs (AMD EPYC, Intel Xeon).", "r²SCAN relaxation, 128 runs (164 atoms): 343 to 2,541 s each on 16 vCPUs (AMD EPYC, Intel Xeon).", "HSE06 single point, 4 runs (164 atoms): 760 to 2,092 s each on 16 vCPUs (AMD EPYC, Intel Xeon)."]}